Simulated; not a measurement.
{"formula": "Sc11Mg9Co4", "space_group": "Cmmm", "property": "magnetic ground state among collinear orders", "method": {"name": "r²SCAN", "program": "dft", "known_error": "On metals of V to Ni other than oxides and halides in our tests, it told rightly whether a magnet has a net moment or is an antiferromagnet in 82 of 96, made strong magnets' net moments 14% too large on average, and gave moments to 13 of 22 that have no magnetic order. Its competing phases and elements may have used any of our builds. Put on one zero, their energies agreed within 0.13 meV per atom in nine of ten, but about one magnetic run in fifty ended in another state."}, "notes": ["The moments are spins alone, and a site's is that within a sphere whose radius is about 0.4 of its atom's shortest bond.", "A label such as Sc1 counts that element's sites, in the structure's order.", "The polarisation is averaged over about 0.1 eV.", "Moments that are too large can reverse the polarisation's sign, as they do in iron.", "r²SCAN puts the magnetic metals Cr, Fe and Co too low in energy beside many of their compounds, so one that has been made can seem unstable, most of all where that element is among its competing phases.", "In our tests r²SCAN made most magnetic metals' net moments too large, a few by over half. A weak moment can be several times too large, and even a large one may not be real."], "caution": "Some of these results are doubtful; see the notes after them.", "values": {"magnetic_order": "ferrimagnetic", "kind_of_order_is_decided_in_this_method": false, "net_moment_μB_per_formula_unit": 0.13, "magnetisation_T": 0.003, "site_moments_μB": {"Sc1": -0.42, "Sc2": -0.15, "Sc3": -0.36, "Sc4": -0.18, "Sc5": -0.18, "Mg3": -0.03, "Co": 1.39}, "spin_polarisation_at_fermi_level_percent": 13, "list_of_orders": [{"order": "spins opposed in none of the Co–Co pairs at 3.78 Å, none at 3.91 Å and all at 7.32 Å (0.1 μB on Sc)", "energy_meV_per_magnetic_atom": -3.3}, {"order": "parallel spins on Co", "energy_meV_per_magnetic_atom": 0}, {"order": "spins opposed in all of the Co–Co pairs at 3.78 Å, none at 3.91 Å and none at 7.32 Å (no moment on Sc)", "energy_meV_per_magnetic_atom": 54}]}, "structure": {"cell": {"a": 14.01, "b": 20.947, "c": 3.4}, "sites": [["Sc", "2a", 0, 0, 0], ["Sc", "4g", 0.3047, 0, 0], ["Sc", "4i", 0, 0.1533, 0], ["Sc", "4i", 0, 0.3624, 0], ["Sc", "8p", 0.2372, 0.3387, 0], ["Mg", "2c", 0.5, 0, 0.5], ["Mg", "8q", 0.1129, 0.2511, 0.5], ["Mg", "8q", 0.1455, 0.0735, 0.5], ["Co", "8q", 0.1348, 0.4068, 0.5]], "relaxed_in": "r²SCAN", "starting_structure": "a calculated one from the Alexandria database"}, "ground_state": {"method": "r²SCAN", "program": "dft", "energy_above_hull_meV_per_atom": 61}, "notes_on_the_results": {"notes": ["Another order lies about as low in the rougher runs, and the net moment is small, so the kind of order isn't decided.", "By their coarse meshes of k-points, the list's energies can be several meV off.", "The sites' moments are largely cancelled by an opposed spin that is spread over the other atoms and between them.", "This is the lowest state found from 20 collinear starts. The list's distances and energies, per Co, are from rougher runs with fewer k-points, on the structure relaxed from parallel spins. With the two compared states relaxed and with the full k-points, the best other state whose large spins aren't parallel lies 7.4 meV per Co higher. The list leaves out further states, from +55 up."]}}